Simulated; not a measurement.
{"formula": "Co3Rh2Pt2", "space_group": "C2/m", "property": "orbital make-up of the electronic states", "method": {"name": "r²SCAN, with Löwdin's projections of the states", "program": "our DFT code", "known_error": "In our tests on 61 crystals, our DFT code and VASP agreed within 0.05 eV on a centre and 1 point on a share nine times in ten, but another choice of orbitals often changes a share by 10 to 60% of itself, and typically moves a centre by 0.1 eV, or by 0.3 for an early metal's d and 0.7 for a metal's p."}, "notes": ["Our DFT code projects the states on free atoms' orbitals, made orthogonal by Löwdin's method, and our own script averages over energy, so counts and shares are approximate.", "A shell's centre is the mean energy of the middle 80% of its filled states, over all its element's atoms, and its marks are the means around their 10% and 90% points. Its count includes its share of the bonds, so a formally empty shell has one too.", "Energies are from the Fermi level, and states are counted down to −12 eV. A shell may have gaps between its marks, so its centre is a mean and needn't be a level. Weight in a distant band can pull a mark far out, and the centre too.", "Densities of states are of both spins, and are converged to about 5%, except beside narrow peaks and in dips. Those at the Fermi level are averaged over about 0.1 eV, so beside a steep edge they take in its tail.", "The rest of the states lies in shells that aren't named, such as most elements' outer s, or in no orbital, as between the atoms. Most metals' empty p shells aren't projected on, so their neighbours' counts and shares take in part of that weight.", "These states are calculated without spin–orbit coupling, which would split Pt 5d.", "The remaining notes are on the crystal's structure and ground state.", "r²SCAN puts the magnetic metals Cr, Fe and Co too low in energy beside many of their compounds, so one that has been made can seem unstable, most of all where that element is among its competing phases.", "The magnetic orders were compared without spin–orbit coupling, which is strong on Rh, and can change which is lowest.", "r²SCAN can give a metal moments that are too large, or that the real one lacks, and can choose the wrong order."], "values": {"filled_shells": {"Co 3d": {"electrons_per_atom": 7.6, "centre_eV": -2.79, "lower_mark_eV": -5.1, "upper_mark_eV": -0.7}, "Rh 4d": {"electrons_per_atom": 8.3, "centre_eV": -2.85, "lower_mark_eV": -5.7, "upper_mark_eV": -0.6}, "Pt 5d": {"electrons_per_atom": 9.0, "centre_eV": -3.81, "lower_mark_eV": -5.9, "upper_mark_eV": -1.0}}, "states_at_the_fermi_level_per_eV_per_atom": 0.94, "mean_states_per_eV_per_atom_in_ranges_from_the_fermi_level": {"−1.5 to 0 eV": 1.35, "−0.3 to 0 eV": 0.96, "0 to 0.3 eV": 0.84, "0 to 1.5 eV": 0.98}, "shares_at_the_fermi_level_percent": {"Co 3d": 46, "Rh 4d": 32, "Pt 5d": 14, "the rest": 8}, "states_at_the_fermi_level_per_eV_per_atom_of_its_element": {"Co 3d": 1.01, "Rh 4d": 1.05, "Pt 5d": 0.48}}, "structure": {"cell": {"a": 8.418, "b": 3.765, "c": 5.879, "beta": 97.54}, "sites": [["Co", "2a", 0, 0, 0], ["Co", "4i", 0.284, 0, 0.8624], ["Rh", "4i", 0.1454, 0, 0.4194], ["Pt", "4i", 0.4282, 0, 0.269]], "relaxed_in": "r²SCAN", "starting_structure": "a calculated one from the Alexandria database"}, "ground_state": {"method": "r²SCAN", "program": "our DFT code", "energy_above_hull_meV_per_atom": 38, "magnetic_order": "ferromagnetic"}, "notes_on_the_results": {"notes": ["Within 1.5 eV of the Fermi level the density of states, per eV and atom and averaged over about 0.1 eV, is highest (1.65) at −1.05 eV. Within 1.5 eV of the Fermi level it is lowest (0.53) at the upper end of that range."]}, "run_times": {"this_property": ["Our DFT code, r²SCAN single point with density of states (7 atoms, 600 k-points, 3,971-point k-mesh for the density of states, spin-polarised): 1.7 min on 16 vCPUs (AMD EPYC)."]}}